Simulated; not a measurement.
{"formula": "CuNiCr2O8", "space_group": "C2/m", "property": "band gap and magnetic moments under pressure", "method": {"name": "r²SCAN+U (U = 2.4 eV on Ni and 1 eV on Cr), from cells of slightly less and more volume with the shape and atoms relaxed, at 0 K", "program": "dft", "known_error": "In our tests of r²SCAN on nine mostly stiff crystals without moments, the gap's dE/d ln V was on average 1.0 eV from the measured one and its dE/dP 7 meV per GPa, though a soft crystal's error per GPa can be many times that, and those tests say nothing of a magnet's slopes."}, "notes": ["The remaining notes are on the crystal's structure and ground state.", "r²SCAN binds monovalent Cu in oxides too weakly against divalent Cu and the metal, by about 0.1 eV for each Cu atom in our test against measurement. So it makes Cu₂O unstable against CuO and Cu, though the real one is stable.", "r²SCAN+U can choose the wrong magnetic order, or give one to a crystal that really has none."], "caution": "Some of these results are doubtful; see the notes after them.", "values": {"gap_slope_with_pressure_meV_per_GPa": -39.1, "gap_slope_with_log_volume_eV": 2.62, "least_direct_gap_slope_with_log_volume_eV": 2.71, "log_moment_slope_with_log_volume": 0.05, "hydrostatic_bulk_modulus_GPa": 67.0}, "structure": {"cell": {"a": 8.11, "b": 5.484, "c": 6.305, "beta": 92.02}, "sites": [["Cu", "2a", 0, 0, 0], ["Ni", "2c", 0, 0, 0.5], ["Cr", "4i", 0.3539, 0, 0.2566], ["O", "4i", 0.2321, 0, 0.0447], ["O", "4i", 0.2439, 0, 0.4636], ["O", "8j", 0.0282, 0.2486, 0.7424]], "relaxed_in": "r²SCAN+U (U = 2.4 eV on Ni and 1 eV on Cr)", "starting_structure": "a calculated one, made by putting other elements into a structure from the Materials Project or the Crystallography Open Database and relaxing it with the learned potential PET-OMat"}, "ground_state": {"method": "r²SCAN+U", "program": "dft", "energy_above_hull_meV_per_atom": 2, "band_gap_eV": 0.52, "magnetic_order": "antiferromagnetic", "kind_of_order_is_decided_in_this_method": false}, "notes_on_the_results": {"notes": ["With 2% less and more volume (steps of 0.02 in ln V), and the shape and atoms relaxed, in the same magnetic order, the pressure changes by +1.40 and −1.28 GPa, which is a bulk modulus of 67.0 GPa. Each 1% of volume changes a by 0.40%, b by 0.06% and c by 0.55%, and the angles too.", "The r²SCAN+U gap changes by −52 meV when squeezed and by +53 meV when stretched, so dE/d ln V is 2.62 eV and dE/dP is −39.1 meV per GPa.", "The least direct gap changes by −54 meV when squeezed and by +55 meV when stretched, so its dE/d ln V is 2.71 eV and its dE/dP is −40.4 meV per GPa.", "The integral of the spin density's size, which is 0.24 μB per atom, changes by −0.11% when squeezed and by +0.09% when stretched, so d ln m/d ln V is 0.05.", "A small strain leads to a lower energy, so the structure may be unstable, and these results are for it with its symmetry kept.", "The remaining notes are on the crystal's structure and ground state.", "The magnetic order is undecided, since the lowest states are too close to rank with confidence.", "The gap depends on the order: in r²SCAN+U and on the same k-points, another state, with a net moment of 1.0 μB per formula unit, has a gap that is 0.10 eV narrower.", "The crystal has moments on Cu, which has no U, and in our tests on such compounds the gap in r²SCAN+U was typically a third of HSE06's."]}, "run_times": {"this_property": ["r²SCAN+U relaxation in a fixed cell, 7 runs (24 atoms, 144 k-points, spin-polarised): from 25 s (2 steps) to 68 s (5 steps) on 16 vCPUs (AMD EPYC), summing to 5.2 min.", "r²SCAN+U single point with band energies, 3 runs (24 atoms, 144 k-points, bands at 59 k-points, spin-polarised): 24 to 28 s each on 16 vCPUs (AMD EPYC), summing to 78 s.", "Together these used 1.7 vCPU-hours."]}}